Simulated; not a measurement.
{"formula": "C8H12CoN2O4S", "space_group": "Pmc2_1", "property": "surface energy and band edges", "of": {"face": "(1 0 0)", "terminations": ["O, with CoSO2 at 1.19 Å beneath it as cut", "H, with N at 0.25 Å beneath it as cut"]}, "method": {"name": "r²SCAN+rVV10 on a slab, with HSE06 for the band edges that are marked so", "program": "dft", "known_error": "Magnets with a gap are untested, and on ten faces of other crystals ionisation energies were on average 0.8 eV too low in r²SCAN and 0.4 eV off in HSE06, and up to 1.7 and 1.1 too low."}, "notes": ["The slab was started in the crystal's magnetic order, and no other was tried at the face.", "The moments are sizes, for each element's outermost atoms, however deep those lie. Each is within a sphere whose radius is about 0.4 of its atom's shortest bond, so a change in that bond at the face changes the value by that alone.", "The cut breaks 4.3 N–Co (2.08 Å) bonds per nm², besides 8.7 H···O (2.06 to 2.30 Å) hydrogen bonds, for the two new faces together.", "The slab's two sides differ, so its energy and stress are their means, and any pair of numbers is in the order of the terminations.", "The slab's atoms weren't shaken in DFT, so any distortion that orders the orbitals at the face may have been missed. In our tests with a U on six faces whose ions have a choice of orbitals, shaking lowered two surface energies, by 12 and 23%.", "The slab is bare and stoichiometric. A learned potential (PET-OMat) chose its cut and starting positions, from which r²SCAN+rVV10 relaxed it, with its middle held. A reconstruction may have been missed.", "The remaining notes are on the crystal's structure and ground state.", "Without a U, the gap in r²SCAN+rVV10 of a compound with moments on an open d shell can be several times too narrow.", "r²SCAN+rVV10 can choose the wrong magnetic order, or give one to a crystal that really has none."], "caution": "Some of these results are doubtful; see the notes after them.", "values": {"mean_surface_energy_J_per_m2": 0.56, "ionisation_energy_eV": [6.8, 5.25], "electron_affinity_eV": [5.13, 3.58], "ionisation_energy_hse06_eV": [8.35, 6.85], "electron_affinity_hse06_eV": [3.65, 2.15], "mean_tensile_surface_stress_averaged_over_directions_N_per_m": 0.6, "outer_atoms_move_out_from_slab_middle_A": [{"O": -0.05}, {"H": 0.0}], "moment_within_spheres_of_topmost_atoms_μB": [{"Co": 2.52}, {"Co": 2.55}], "their_moment_within_spheres_in_the_crystal_μB": [{"Co": 2.55}, {"Co": 2.55}]}, "structure": {"cell": {"a": 10.743, "b": 4.759, "c": 9.691}, "sites": [["N", "4c", 0.3452, 0.045, 0], ["H", "2a", 0, 0.1376, 0.359], ["H", "2a", 0, 0.3933, 0.7125], ["H", "4c", 0.1997, 0.4199, 0.127], ["H", "4c", 0.215, 0.219, 0.4065], ["H", "4c", 0.2448, 0.0963, 0.8196], ["H", "4c", 0.335, 0.0146, 0.6002], ["H", "4c", 0.3685, 0.2528, 0.0042], ["Co", "2b", 0.5, 0.151, 0.4141], ["C", "2a", 0, -0.0292, 0.4356], ["C", "2a", 0, 0.4443, 0.1338], ["C", "4c", 0.1133, 0.131, 0.9839], ["C", "4c", 0.1129, 0.3405, 0.0846], ["C", "4c", 0.2295, 0.0059, 0.9221], ["O", "2b", 0.5, 0.106, 0.7448], ["O", "2b", 0.5, 0.4644, 0.5735], ["O", "4c", 0.3892, 0.4549, 0.2903], ["S", "2b", 0.5, 0.4148, 0.7249]], "relaxed_in": "r²SCAN+rVV10", "starting_structure": "a measured one from the Crystallography Open Database", "slab": {"atoms": 112, "thickness_A": 21.5, "surface_cell": {"a": 4.76, "b": 9.69, "gamma": 90.0}}}, "ground_state": {"method": "r²SCAN+rVV10", "program": "dft", "energy_above_hull_meV_per_atom": 163, "magnetic_order": "ferromagnetic", "kind_of_order_is_decided_in_this_method": false}, "notes_on_the_results": {"notes": ["Those differ slightly, which adds to the error of any difference between the runs, and can by itself fail a check.", "The remaining notes are on the crystal's structure and ground state.", "The magnetic order is undecided, since the lowest states are too close to rank with confidence."]}, "run_times": {"this_property": ["The learned potential PET-OMat, first guess at the structure, which DFT may not use (56 atoms): 18 s on 4 vCPUs (AMD EPYC).", "The learned potential PET-OMat, screening and relaxations of candidate slabs, 7 runs: from 10 s (at most 96 atoms) to 35 min (at most 200 atoms, 9 faces) on 16 vCPUs, summing to 62 min.", "r²SCAN+rVV10 relaxation in a fixed cell, 7 runs (spin-polarised, cell with vacuum): from 59 s (56 atoms, 8 k-points, 9 steps) to 11 min (280 atoms, 4 k-points, 17 steps) on 16 vCPUs (AMD EPYC), summing to 34 min.", "r²SCAN+rVV10 single point, 14 runs (spin-polarised): from 28 s (56 atoms, 45 k-points) to 6.7 min (56 atoms, 576 k-points) on 16 vCPUs (AMD EPYC), summing to 30 min.", "r²SCAN+rVV10 single point (280 atoms, 36 k-points, spin-polarised, cell with vacuum): 19 min on 32 vCPUs (Intel Xeon).", "r²SCAN+rVV10 single point with band energies, 4 runs (spin-polarised): from 23 s (56 atoms, 20 k-points, bands at 1 k-point) to 11 min (280 atoms, 6 k-points, bands at 12 k-points, cell with vacuum) on 16 vCPUs (AMD EPYC), summing to 21 min.", "HSE06 single point, 2 runs (56 atoms, spin-polarised): 2.0 min (20 k-points) and 2.7 min (6 k-points, cell with vacuum) on 16 vCPUs (AMD EPYC).", "r²SCAN+rVV10 single point, with its SCF unconverged (280 atoms, 4 k-points, spin-polarised, cell with vacuum): 30 min on 32 vCPUs (AMD EPYC).", "r²SCAN+rVV10 single point (280 atoms, 4 k-points, spin-polarised, cell with vacuum): 2.2 h on 32 vCPUs (AMD EPYC).", "Together these used 138 vCPU-hours.", "These runs were for 5 cuts of its faces together."]}}